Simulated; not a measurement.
{"formula": "Ti2Mo4Si5", "space_group": "Ibam", "property": "relaxed structure and formation energy", "method": {"name": "r²SCAN", "program": "dft", "known_error": "On alloys and other crystals with few anions or none in our tests, it missed measured formation enthalpies by 0.05 eV per atom and volumes by 1.5% on average. Its competing phases and elements may have used any of our builds. Put on one zero, their energies agreed within 0.13 meV per atom in nine of ten, but about one magnetic run in fifty ended in another state."}, "notes": ["A learned potential took the relaxation's first steps, and DFT finished it. No distortion of lower symmetry was looked for, except any that an order of spins or orbitals brings, so the crystal may be unstable against one.", "In our tests the cohesive energies of 22 transition metals missed by 0.4 eV per atom on average, and a compound carries its elements' errors in proportion.", "The states at the Fermi level are averaged over about 0.1 eV.", "A label such as Mo1 counts that element's sites, in the structure's order.", "The formation energy is relative to ω-Ti (lower in r²SCAN than its usual form), bcc Mo and diamond Si.", "Our list of phases has no other structure of this formula, so none was compared."], "values": {"formation_energy_eV_per_atom": -0.574, "energy_above_hull_meV_per_atom": 14, "cohesive_energy_eV_per_atom": 5.59, "band_gap_eV": 0.0, "states_at_fermi_level_per_eV_per_atom": 0.56, "unenhanced_sommerfeld_coefficient_mJ_per_K2_per_mol_of_atoms": 1.31, "density_g_per_cm3": 6.48, "volume_Å3_per_atom": 14.44, "magnetic_order": "none", "dimensions_of_bonding": 3, "is_polar": false, "nearest_neighbours_Å": {"Si–Si": 2.42, "Mo–Si": 2.43, "Mo–Mo": 2.52, "Ti–Si": 2.67}, "neighbours": {"Ti": "7 Si at 2.67 to 2.85 Å, 7 Mo at 3.01 to 3.33 Å and 2 Ti at 3.08 Å", "Mo1": "4 Mo (2 at 2.52 and 2 at 3.12 Å), 6 Si (2 at 2.54, 2 at 2.56 and 2 at 2.62 Å) and 4 Ti (2 at 3.12 and 2 at 3.33 Å)", "Mo2": "7 Si at 2.43 to 2.83 Å, 3 Ti (2 at 3.01 and 1 at 3.10 Å) and 4 Mo (2 at 3.12 and 2 at 3.26 Å)", "Si1": "2 Si at 2.52 Å, 4 Mo at 2.53 Å and 4 Ti at 2.79 Å", "Si2": "3 Si (1 at 2.42 and 2 at 2.82 Å), 6 Mo at 2.43 to 2.83 Å and 1 Ti at 2.67 Å", "Si3": "5 Mo (1 at 2.46, 2 at 2.56 and 2 at 2.62 Å), 4 Ti (1 at 2.73, 1 at 2.76 and 2 at 2.85 Å) and 2 Si at 2.88 Å"}, "lowest_mixture_of_other_formulas": [{"formula": "Ti2Mo3Si3", "space_group": "P1", "share_of_atoms": 0.727, "formation_energy_eV_per_atom": -0.632, "structure_is_from": "our own calculations"}, {"formula": "MoSi2", "space_group": "I4/mmm", "share_of_atoms": 0.273, "formation_energy_eV_per_atom": -0.471, "structure_is_from": "the Materials Project"}], "energy_above_that_mixture_meV_per_atom": 14}, "structure": {"cell": {"a": 7.726, "b": 16.352, "c": 5.03}, "sites": [["Ti", "8j", 0.1155, 0.1419, 0], ["Mo", "8g", 0, 0.308, 0.25], ["Mo", "8j", 0.2497, 0.4366, 0], ["Si", "4a", 0, 0, 0.25], ["Si", "8j", 0.0824, 0.5628, 0], ["Si", "8j", 0.2053, 0.7877, 0]], "relaxed_in": "r²SCAN", "before_relaxation": {"source": "a calculated one from the Open Quantum Materials Database", "space_group": "Ibam", "cell": {"a": 7.741, "b": 16.401, "c": 5.07}, "sites": [["Ti", "8j", 0.1149, 0.142, 0], ["Mo", "8g", 0, 0.3082, 0.25], ["Mo", "8j", 0.2498, 0.4368, 0], ["Si", "4a", 0, 0, 0.25], ["Si", "8j", 0.0834, 0.5631, 0], ["Si", "8j", 0.2045, 0.7877, 0]]}}, "notes_on_the_results": {"notes": ["The hull is built from a list of measured and predicted phases of these elements, in the same method. Most of those were relaxed by a learned potential and then loosely by DFT, which in a few left the potential's cell as it was. Where a further search of such a phase's structure and magnetic order ended lower and lowers the hull, that result counts.", "The relaxed crystal is itself among the listed phases, one from OQMD.", "No lower state came from starting with parallel or opposed spins."]}, "run_times": {"relaxation_and_ground_state": ["The learned potential PET-MAD, first guess at the structure, which DFT may not use (22 atoms): 10 s on 4 vCPUs (AMD EPYC).", "r²SCAN single point, 8 runs (22 atoms): from 11 s (120 k-points, light settings) to 78 s (120 k-points, spin-polarised, light settings) on 4 vCPUs, summing to 4.0 min.", "r²SCAN single point, 2 runs (spin-polarised, light settings): 15 s (22 atoms, 120 k-points) and 18 s (44 atoms, 60 k-points) on 16 vCPUs (AMD EPYC).", "r²SCAN single point (44 atoms, 60 k-points, spin-polarised, light settings): 4 s on one H100 GPU.", "r²SCAN relaxation (22 atoms, 135 k-points, 6 steps): 15 s on 16 vCPUs (AMD EPYC).", "r²SCAN relaxation (22 atoms, 320 k-points, 4 steps): 99 s on 4 vCPUs (Intel Xeon Platinum 8488C).", "r²SCAN single point with band energies (22 atoms, 135 k-points, bands at 136 k-points): 56 s on 4 vCPUs (AMD EPYC 9R45).", "Together these used 40 vCPU-minutes and 4 s of an H100."]}}